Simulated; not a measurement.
{"formula": "Na3ScCr2Te6", "space_group": "C2/m", "property": "magnetic ground state among collinear orders", "method": {"name": "r²SCAN+rVV10", "program": "dft", "known_error": "On insulators without a U in our tests, it told rightly whether a magnet has a net moment or is an antiferromagnet in 124 of 135, missed measured ordered moments by 0.4 μB on average, and gave an order to 9 of 22 that really have none. Its competing phases and elements may have used any of our builds. Put on one zero, their energies agreed within 0.13 meV per atom in nine of ten, but about one magnetic run in fifty ended in another state."}, "notes": ["The moments are spins alone, and a site's is that within a sphere whose radius is about 0.4 of its atom's shortest bond.", "A label such as Te1 counts that element's sites, in the structure's order.", "The values with spin–orbit coupling rest on a further run, with no atom moved and the spins started along c. All the others leave it out.", "Without a U, the gap in r²SCAN+rVV10 of a compound with moments on an open d shell can be several times too narrow.", "With spin–orbit coupling a gap in r²SCAN+rVV10 is usually too narrow, so it needn't be nearer the real one than the gap without."], "caution": "Some of these results are doubtful; see the notes after them.", "values": {"magnetic_order": "antiferromagnetic", "kind_of_order_is_decided_in_this_method": false, "net_moment_μB_per_formula_unit": 0.0, "site_moments_μB": {"Cr": [3.2, -3.2], "Te1": [0.09, -0.09], "Te2": [0.09, -0.09]}, "with_spin_orbit": {"sizes_of_spin_moments_μB": {"Cr": 3.2}}, "without_it_on_the_same_k_points": {"sizes_of_spin_moments_μB": {"Cr": 3.2}}, "list_of_orders": [{"order": "the ground state's order (spins opposed in none of the Cr–Cr pairs at 4.10 Å and all at 7.73 Å)", "energy_meV_per_magnetic_atom": -0.7}, {"order": "parallel spins", "energy_meV_per_magnetic_atom": 0}, {"order": "spins opposed in 1/3 of the Cr–Cr pairs at 4.10 Å and none at 7.73 Å", "energy_meV_per_magnetic_atom": 11.8}, {"order": "spins opposed in 1/3 of the Cr–Cr pairs at 4.10 Å and all at 7.73 Å", "energy_meV_per_magnetic_atom": 12.6}, {"order": "spins opposed in all of the Cr–Cr pairs at 4.10 Å and none at 7.73 Å", "energy_meV_per_magnetic_atom": 33}]}, "structure": {"cell": {"a": 7.099, "b": 12.289, "c": 7.733, "beta": 107.84}, "sites": [["Na", "2a", 0, 0, 0], ["Na", "4g", 0, 0.3379, 0], ["Sc", "2d", 0, 0.5, 0.5], ["Cr", "4h", 0, 0.167, 0.5], ["Te", "4i", 0.2219, 0, 0.7103], ["Te", "8j", 0.2445, 0.3258, 0.7108]], "relaxed_in": "r²SCAN+rVV10", "starting_structure": "a calculated one from the Alexandria database"}, "ground_state": {"method": "r²SCAN+rVV10", "program": "dft", "energy_above_hull_meV_per_atom": 24}, "notes_on_the_results": {"notes": ["By their coarse meshes of k-points, the list's energies can be several meV off.", "The magnetic order is undecided, since the lowest states are too close to rank with confidence. One of them has a net moment of 6.0 μB per formula unit, and the values are for another. Spins are parallel out to 7.10 Å, and opposed in all of the Cr–Cr pairs at 7.73 Å and in none at 8.18 Å. The spins form alternating (001) layers, 7.4 Å apart.", "This is the lowest state found from 11 collinear starts. The list's distances and energies, per Cr, are from rougher runs with fewer k-points, on the structure relaxed from parallel spins. With the full k-points, and relaxed only where that promised a gain, this state lies 0.7 meV per Cr below parallel spins. Relaxing this order promised next to no gain, so its structure is the one to which the parallel start relaxed. The gap depends on the order: in r²SCAN+rVV10 and on the same k-points, another state, with a net moment of 6.0 μB per formula unit, has a gap that is 0.17 eV narrower. The list leaves out further states, from +13.7 up.", "The ground state's band edges weren't searched for again with spin–orbit coupling, so its gap with that may be too wide."]}}